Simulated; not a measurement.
{"formula": "La8SnGe5", "space_group": "I-4", "property": "band gap", "method": {"name": "HSE06, without phonons or spin–orbit coupling, but for the values that name the coupling", "program": "dft", "known_error": "In our tests HSE06 closed several narrow gaps, of up to 0.3 eV, and an optical one of 0.75 eV. A zero can also be false where the real crystal has a lower symmetry."}, "caution": "The crystal's structure or ground state is in some doubt; see the notes after the results.", "values": {"band_gap_eV": 0.0, "band_gap_with_spin_orbit_eV": 0.0}, "structure": {"cell": {"a": 9.48, "c": 9.468}, "sites": [["La", "8g", 0.0648, 0.1869, 0.3121], ["La", "8g", 0.0676, 0.3241, 0.9382], ["Sn", "2a", 0, 0, 0], ["Ge", "2c", 0, 0.5, 0.25], ["Ge", "8g", 0.1252, 0.2505, 0.6258]], "relaxed_in": "r²SCAN", "starting_structure": "a calculated one from the Alexandria database"}, "ground_state": {"method": "r²SCAN", "program": "dft", "energy_above_hull_meV_per_atom": 10, "band_gap_eV": 0.0, "band_gap_with_spin_orbit_eV": 0.0, "magnetic_order": "none"}, "notes_on_the_results": {"notes": ["The valence and conduction bands overlap, by at least 0.30 eV.", "When HSE06 is made self-consistent with spin–orbit coupling, any gap is still under 0.05 eV.", "The remaining notes are on the crystal's structure and ground state.", "The ground state's bands, in r²SCAN, touch or overlap only slightly, and that functional can close a real gap."]}, "run_times": {"this_property": ["HSE06 single point with band energies (14 atoms, 32 k-points, bands at 2 k-points): 46 s on 16 vCPUs (AMD EPYC).", "HSE06+SOC single point with band energies (14 atoms, 32 k-points, bands at 1 k-point): 4.1 min on 32 vCPUs (Intel Xeon).", "Together these used 2.4 vCPU-hours."]}}